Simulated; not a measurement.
{"formula": "Y3Co13B2", "space_group": "P6/mmm", "property": "orbital make-up of the electronic states", "method": {"name": "r²SCAN, with Löwdin's projections of the states", "program": "our DFT code", "known_error": "In our tests on 61 crystals, our DFT code and VASP agreed within 0.05 eV on a centre and 1 point on a share nine times in ten, but another choice of orbitals often changes a share by 10 to 60% of itself, and typically moves a centre by 0.1 eV, or by 0.3 for an early metal's d and 0.7 for a metal's p."}, "notes": ["Our DFT code projects the states on free atoms' orbitals, made orthogonal by Löwdin's method, and our own script averages over energy, so counts and shares are approximate.", "A shell's centre is the mean energy of the middle 80% of its filled states, over all its element's atoms, and its marks are the means around their 10% and 90% points. Its count includes its share of the bonds, so a formally empty shell has one too.", "Energies are from the Fermi level, and states are counted down to −12 eV, or −17 for Y 4d and B 2p. A shell may have gaps between its marks, so its centre is a mean and needn't be a level. Weight in a distant band can pull a mark far out, and the centre too.", "Densities of states are of both spins, and are converged to about 5%, except beside narrow peaks and in dips. Those at the Fermi level are averaged over about 0.1 eV, so beside a steep edge they take in its tail.", "The rest of the states lies in shells that aren't named, such as most elements' outer s, or in no orbital, as between the atoms. Most metals' empty p shells aren't projected on, so their neighbours' counts and shares take in part of that weight.", "The d shell of Y is wide enough to take in part of the neighbours' states, so its weight in the filled states and at the Fermi level can be too high.", "The remaining notes are on the crystal's structure and ground state.", "r²SCAN puts the magnetic metals Cr, Fe and Co too low in energy beside many of their compounds, so one that has been made can seem unstable, most of all where that element is among its competing phases.", "r²SCAN can give a metal moments that are too large, or that the real one lacks, and can choose the wrong order."], "structure": {"cell": {"a": 5.006, "c": 10.611}, "sites": [["Y", "1a", 0, 0, 0], ["Y", "2e", 0, 0, 0.3199], ["Co", "3g", 0.5, 0, 0.5], ["Co", "4h", "1/3", "2/3", 0.3218], ["Co", "6i", 0.5, 0, 0.137], ["B", "2c", "1/3", "2/3", 0]], "relaxed_in": "r²SCAN", "starting_structure": "a calculated one from the Materials Project"}, "values": {"filled_shells": {"Y 4d": {"electrons_per_atom": 2.3, "centre_eV": -2.83, "lower_mark_eV": -5.8, "upper_mark_eV": -0.6}, "Co 3d": {"electrons_per_atom": 7.8, "centre_eV": -2.66, "lower_mark_eV": -4.6, "upper_mark_eV": -0.9}, "B 2p": {"electrons_per_atom": 2.7, "centre_eV": -4.16, "lower_mark_eV": -6.4, "upper_mark_eV": -1.4}}, "states_at_the_fermi_level_per_eV_per_atom": 0.91, "mean_states_per_eV_per_atom_in_ranges_from_the_fermi_level": {"−1.5 to 0 eV": 0.88, "−0.3 to 0 eV": 0.79, "0 to 0.3 eV": 1.13, "0 to 1.5 eV": 0.91}, "shares_at_the_fermi_level_percent": {"Co 3d": 83, "Y 4d": 7, "B 2p": 3, "the rest": 8}, "states_at_the_fermi_level_per_eV_per_atom_of_its_element": {"Y 4d": 0.37, "Co 3d": 1.04, "B 2p": 0.21}}, "ground_state": {"method": "r²SCAN", "program": "our DFT code", "energy_above_hull_meV_per_atom": 52, "magnetic_order": "ferromagnetic"}, "notes_on_the_results": {"notes": ["Within 1.5 eV of the Fermi level the density of states, per eV and atom and averaged over about 0.1 eV, is highest (1.39) at the lower end of that range. Within 1.5 eV of the Fermi level it is lowest (0.56) at the upper end of that range."]}, "run_times": {"this_property": ["Our DFT code, r²SCAN single point with density of states (18 atoms, 256 k-points, 1,575-point k-mesh for the density of states, spin-polarised): 65 s on 16 vCPUs (AMD EPYC)."]}}